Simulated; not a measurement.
{"formula": "Y2Ti2O7", "space_group": "Fd-3m", "property": "the elastic constants, and the bulk, shear and Young's moduli", "method": {"name": "small strains, starting from the crystal as relaxed in LDA", "program": "our DFT code", "run_in": "LDA", "as_run": ["Our DFT code strained the relaxed crystal, in LDA."], "in_general": "The cell is strained slightly along each independent direction, its atoms are relaxed, and the elastic constants are read from the stresses, in the ground state's own method and magnetic order. The moduli are Hill's means for a dense polycrystal at 0 K. They say how a perfect crystal gives at first, and nothing of when it yields or breaks. Our DFT code, VASP or ABINIT gives the forces and stresses, and our own scripts fit the constants to them. Outside our DFT code they also relax the atoms, and they correct VASP's stress for its cutoff."}, "notes": ["Our DFT code strained the relaxed crystal, in LDA."], "values": {"bulk_modulus_in_GPa": 214, "shear_modulus_in_GPa": 113, "Young's_modulus_in_GPa": 288}, "structure": {"origin_choice": 2, "cell": {"a": 9.959}, "sites": [["Y", "16c", 0, 0, 0], ["Ti", "16d", 0.5, 0.5, 0.5], ["O", "8a", 0.125, 0.125, 0.125], ["O", "48f", 0.4193, 0.125, 0.125]], "relaxed_in": "LDA", "starting_structure": "a measured one from the Crystallography Open Database"}, "notes_on_the_results": {"notes": ["Elastic constants in GPa (atoms relaxed under strains of about 1%): C₁₁ = 372, C₁₂ = 135, C₄₄ = 109.", "A polycrystal, by Hill's mean: bulk modulus 214 GPa, shear modulus 113 GPa, Young's modulus 288 GPa, Poisson's ratio 0.28."]}, "run_times": {"this_calculation": ["Our DFT code, LDA relaxation in a fixed cell for the elastic constants, 2 runs (22 atoms, 4×4×4 k-mesh): 38 s (5 steps) and 39 s (4 steps) on 4 vCPUs."]}}